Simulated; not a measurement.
{"material": "amorphous SiO₂/largely crystalline HfO₂ with an oxide layer of 75% Ge and 25% Y", "family": "dipole layers between amorphous silica and largely crystalline hafnia", "design": {"dopant": "Ge", "codopant": "Y", "share": 25}, "added_cations_1e14_per_cm2": {"Ge": 5.44, "Y": 1.81}, "method": "Learned potentials made this structure. NEP89 quenched the two films, and PET-MAD relaxed them, and then, with every mass set to 25 u, melted the middle of the stack at 5000 K, held it at 3200 K for 4.5 ps, cooled it to 1400 K in 9 ps and then to 100 K, and relaxed it. r²SCAN at 500 eV (PAW, Γ point, dipole correction) then relaxed it for up to 12 steps, towards 0.12 eV/Å. Atoms tagged 0 stayed where the potentials put them, and those tagged 2 moved as one body. The undoped stacks' and crystalline oxides' values were calculated beforehand in the DFT code, with the same PAW files. A threshold shift is the vacuum step of a blank, which is the same stack with a layer of HfO₂, less this stack's.", "check_against_measurements": "This method missed its check: for six elements, differences between mean shifts were 0.32 V off, where 0.25 was allowed and predicting no change gives 0.44. That supports a large change's direction, and not its size. The other quantities are unchecked. No measured shift was compared for Ge. Measured with Y alone, in other stacks: −0.14 V for 0.1 nm of its oxide, and −0.22 V for 0.7 nm (Zheng et al., IEEE Transactions on Electron Devices, 2022).", "limits": "There is no silicon channel, gate metal or fixed charge, and the layer was put at the interface by hand. The potentials have no explicit long-range electrostatics. PET-MAD's energies favour large dipoles more than r²SCAN's do, so it probably exaggerates differences between layers. The slab's free faces can set its gap. The melt's height is fixed by an assumed volume for each oxide, which the added thickness mostly repeats.", "note": "This is one small glass. Its step scatters from glass to glass by 0.6 to 1.2 V, depending on the layer, so only the mean of many is a prediction. A state's shares are as the DFT code divides it among the atoms, and another division would give other shares.", "zero_of_the_shifts": "The blank only adds HfO₂ to HfO₂, which should shift nothing, yet its vacuum step lies 0.26 ± 0.05 V from that of the stack with no layer, for an unknown cause. So the zero of these shifts is unsure by about that much, and those from the blank were mostly more negative than the measured ones. This layer's mean shift is negative from the blank and positive from the stack with no layer, so the calculation doesn't show which way it moves a threshold.", "threshold_shift_of_all_cells_V": {"mean": -0.084, "standard_error": 0.071, "cells": 126, "mean_from_the_stack_with_no_layer": 0.177}, "r2SCAN": {"vacuum_step_hafnia_less_silica_eV": 0.057, "slab_gap_eV": 3.23, "highest_filled_state_shares": {"Si": 0.0, "O": 0.96, "Hf": 0.04, "Ge": 0.0, "Y": 0.0}, "lowest_empty_state_shares": {"Si": 0.07, "O": 0.64, "Hf": 0.09, "Ge": 0.18, "Y": 0.02}, "threshold_shift_V": -1.453, "largest_force_left_eV_per_angstrom": 0.104, "dopants": {"Ge": {"effective_coordination_number": 4.12, "oxygen_bond_angstrom": 1.76, "share_of_its_oxygens_on_Si": 0.35, "share_of_its_oxygens_on_Hf": 0.61}, "Y": {"effective_coordination_number": 4.6, "oxygen_bond_angstrom": 2.236, "share_of_its_oxygens_on_Si": 0.45, "share_of_its_oxygens_on_Hf": 0.64}}, "Si_O_Si_bridges": 40, "oxygens_on_one_Si": 16, "O_O_bonds": 0}, "structure_from_the_learned_potentials": {"cell_angstrom": [10.5, 10.5, 29.0], "elements": "Si O O Si O O O O O O O O O O Si O O O O Si O Si O Si O O O Si O O Si O Si Si O O O O O Si O O Si Si Si Si Si O O O O O O Si Si O O O Si Si Si Si O O O O O O Si Si O O O O Hf O O Hf Hf O O Hf O O O O O Hf Hf O O Hf Hf O O Hf O O O O O Hf O O O Hf Hf Hf O O Hf O O O Hf O O O O O O O O Hf O Hf Hf Hf Hf O O O O O O O O Hf Hf Hf Hf O O O Ge Ge O Ge O Ge Ge Y O O O O O O O O O Y O Ge O O O", "tags": "10011111001101001000000010101101100110010001010000011001001111001111100122122122222111111222112121112121222112121222112211221121211122121222111111111111111111111111111", "positions_angstrom": [[5.907, 5.568, 9.802], [6.033, 1.217, 6.278], [3.886, 8.082, 8.594], [4.328, 4.424, 12.167], [1.354, 0.472, 11.742], [1.318, 3.97, 13.595], [10.446, 0.841, 9.47], [6.795, 4.252, 10.087], [4.447, 2.524, 8.005], [1.002, 2.716, 5.242], [5.35, 3.317, 12.76], [7.499, 1.963, 11.037], [8.086, 0.843, 7.964], [1.53, 7.667, 9.758], [3.244, 1.565, 8.535], [6.092, 9.52, 7.81], [3.942, 5.333, 13.537], [9.304, 9.105, 8.013], [6.905, 5.936, 6.007], [1.547, 9.244, 5.845], [5.449, 5.414, 8.257], [9.769, 4.477, 8.474], [0.288, 3.91, 7.374], [2.596, 6.413, 5.968], [6.831, 9.836, 12.252], [10.462, 9.365, 5.566], [8.453, 9.92, 10.286], [6.982, 0.121, 6.981], [4.51, 7.367, 15.399], [4.754, 5.396, 10.965], [2.14, 1.703, 5.856], [2.941, 4.574, 16.15], [5.287, 8.686, 14.724], [4.805, 9.402, 8.782], [7.857, 9.764, 5.912], [9.051, 3.326, 9.344], [4.747, 8.797, 13.154], [8.753, 5.523, 7.784], [1.642, 5.239, 5.37], [5.044, 2.039, 13.779], [5.622, 3.816, 6.106], [9.032, 7.354, 5.949], [8.516, 5.862, 6.22], [8.449, 4.977, 13.241], [4.952, 2.414, 6.454], [1.062, 1.482, 10.53], [9.152, 8.893, 6.378], [4.192, 6.049, 5.949], [2.104, 0.169, 5.304], [2.278, 7.878, 5.263], [9.487, 4.816, 5.359], [2.536, 1.783, 9.933], [0.195, 5.374, 9.415], [5.515, 5.344, 6.621], [2.284, 7.912, 8.346], [5.003, 9.627, 10.457], [2.138, 6.531, 7.523], [2.01, 1.713, 7.492], [9.156, 10.478, 8.898], [0.516, 6.566, 10.433], [1.449, 4.077, 11.942], [8.043, 3.433, 10.603], [3.814, 0.082, 8.372], [1.738, 9.137, 7.449], [1.248, 5.658, 11.616], [2.991, 3.683, 11.691], [6.652, 6.949, 10.1], [4.672, 0.856, 12.645], [5.182, 9.947, 12.052], [0.465, 4.179, 5.784], [3.65, 2.209, 5.507], [5.128, 10.03, 15.579], [7.326, 10.097, 23.692], [2.078, 3.086, 23.709], [2.178, 8.284, 19.647], [2.078, 10.09, 23.697], [4.521, 6.583, 23.758], [8.262, 8.398, 16.69], [5.95, 3.086, 22.218], [9.765, 3.09, 23.755], [7.325, 3.093, 23.686], [0.705, 10.091, 22.226], [9.767, 6.593, 23.749], [5.094, 5.072, 17.935], [3.85, 8.737, 18.407], [0.569, 8.417, 13.292], [6.22, 2.292, 17.1], [7.531, 3.795, 16.345], [9.877, 3.195, 18.609], [2.078, 6.593, 23.708], [4.521, 3.081, 23.753], [0.707, 3.092, 22.235], [6.971, 6.016, 18.523], [3.549, 1.372, 17.836], [10.09, 4.841, 21.94], [9.915, 0.671, 16.703], [2.114, 8.338, 21.746], [0.714, 2.951, 20.094], [7.288, 5.974, 16.352], [3.158, 3.523, 18.859], [7.362, 8.34, 21.741], [4.259, 4.842, 19.843], [10.089, 8.342, 21.934], [8.829, 7.047, 18.329], [2.117, 4.843, 21.753], [8.62, 8.341, 23.323], [3.37, 1.333, 23.331], [6.726, 1.481, 19.484], [1.649, 6.424, 14.929], [7.364, 4.848, 21.737], [4.18, 3.034, 16.947], [4.521, 10.083, 23.756], [8.572, 1.75, 19.206], [9.767, 10.091, 23.749], [8.617, 1.341, 23.32], [7.361, 1.342, 21.734], [9.086, 2.529, 16.67], [1.348, 7.593, 17.794], [10.089, 1.344, 21.936], [4.834, 1.334, 21.934], [5.873, 10.122, 20.1], [0.195, 4.948, 17.973], [4.839, 4.837, 21.943], [3.37, 8.333, 23.331], [8.003, 4.301, 18.308], [5.99, 5.992, 14.801], [8.617, 4.841, 23.323], [0.472, 10.344, 13.359], [5.952, 10.087, 22.223], [5.863, 6.291, 20.108], [5.745, 3.113, 20.065], [1.599, 10.178, 19.824], [2.114, 1.346, 21.746], [4.838, 8.335, 21.94], [6.458, 1.62, 14.507], [7.327, 6.592, 23.702], [8.022, 10.411, 15.882], [0.708, 6.592, 22.231], [5.956, 6.587, 22.228], [3.373, 4.834, 23.336], [2.141, 1.624, 19.306], [5.664, 4.213, 15.501], [6.809, 8.09, 14.775], [9.69, 7.633, 15.622], [5.484, 9.24, 18.623], [2.469, 4.909, 14.516], [9.197, 0.475, 12.893], [6.431, 0.688, 16.065], [8.728, 4.164, 11.875], [0.149, 7.094, 14.318], [8.04, 0.465, 11.65], [7.827, 7.68, 11.624], [6.478, 7.982, 17.88], [0.62, 6.95, 20.097], [8.341, 4.097, 14.54], [7.068, 5.891, 13.04], [0.62, 0.398, 15.195], [9.588, 6.123, 13.334], [3.197, 6.439, 19.396], [9.542, 9.514, 17.663], [0.695, 1.709, 17.904], [3.26, 6.603, 17.186], [9.705, 7.323, 10.904], [0.025, 6.577, 18.484], [0.585, 2.923, 11.181], [6.322, 0.088, 17.83], [3.946, 2.288, 14.941]]}, "structure_after_r2SCAN": {"cell_angstrom": [10.5, 10.5, 29.0], "elements": "Si O O Si O O O O O O O O O O Si O O O O Si O Si O Si O O O Si O O Si O Si Si O O O O O Si O O Si Si Si Si Si O O O O O O Si Si O O O Si Si Si Si O O O O O O Si Si O O O O Hf O O Hf Hf O O Hf O O O O O Hf Hf O O Hf Hf O O Hf O O O O O Hf O O O Hf Hf Hf O O Hf O O O Hf O O O O O O O O Hf O Hf Hf Hf Hf O O O O O O O O Hf Hf Hf Hf O O O Ge Ge O Ge O Ge Ge Y O O O O O O O O O Y O Ge O O O", "tags": "10011111001101001000000010101101100110010001010000011001001111001111100122122122222111111222112121112121222112121222112211221121211122121222111111111111111111111111111", "positions_angstrom": [[5.885, 5.624, 9.793], [6.033, 1.217, 6.278], [3.886, 8.082, 8.594], [4.206, 4.479, 12.043], [1.351, 0.509, 11.751], [1.22, 3.898, 13.471], [10.444, 0.808, 9.455], [6.728, 4.283, 10.089], [4.447, 2.524, 8.005], [1.002, 2.716, 5.242], [5.217, 3.35, 12.599], [7.422, 1.982, 10.966], [8.086, 0.843, 7.964], [1.528, 7.671, 9.753], [3.244, 1.565, 8.535], [6.092, 9.52, 7.81], [3.787, 5.346, 13.417], [9.304, 9.105, 8.013], [6.905, 5.936, 6.007], [1.547, 9.244, 5.845], [5.449, 5.414, 8.257], [9.769, 4.477, 8.474], [0.288, 3.91, 7.374], [2.596, 6.413, 5.968], [6.777, 9.893, 12.256], [10.462, 9.365, 5.566], [8.412, 9.948, 10.29], [6.982, 0.121, 6.981], [4.38, 7.376, 15.24], [4.685, 5.491, 10.9], [2.14, 1.703, 5.856], [2.779, 4.54, 16.018], [5.163, 8.684, 14.584], [4.805, 9.402, 8.782], [7.857, 9.764, 5.912], [8.986, 3.326, 9.278], [4.642, 8.795, 13.013], [8.753, 5.523, 7.784], [1.642, 5.239, 5.37], [4.928, 2.084, 13.636], [5.622, 3.816, 6.106], [9.032, 7.354, 5.949], [8.516, 5.862, 6.22], [8.353, 5.003, 13.115], [4.952, 2.414, 6.454], [1.047, 1.471, 10.509], [9.152, 8.893, 6.378], [4.192, 6.049, 5.949], [2.104, 0.169, 5.304], [2.278, 7.878, 5.263], [9.487, 4.816, 5.359], [2.526, 1.762, 9.925], [0.208, 5.36, 9.406], [5.515, 5.344, 6.621], [2.284, 7.912, 8.346], [5.033, 9.631, 10.412], [2.138, 6.531, 7.523], [2.01, 1.713, 7.492], [9.14, 10.47, 8.904], [0.474, 6.593, 10.4], [1.344, 4.093, 11.834], [7.982, 3.444, 10.538], [3.814, 0.082, 8.372], [1.738, 9.137, 7.449], [1.137, 5.697, 11.623], [2.884, 3.766, 11.499], [6.642, 6.998, 10.068], [4.576, 0.883, 12.518], [5.135, 9.975, 11.994], [0.465, 4.179, 5.784], [3.65, 2.209, 5.507], [4.998, 10.059, 15.379], [7.152, 10.114, 23.436], [1.904, 3.103, 23.454], [1.995, 8.315, 19.405], [1.904, 10.108, 23.442], [4.348, 6.6, 23.503], [8.085, 8.423, 16.552], [5.776, 3.104, 21.962], [9.592, 3.107, 23.5], [7.152, 3.111, 23.43], [0.531, 10.109, 21.97], [9.593, 6.611, 23.494], [4.922, 5.022, 17.735], [3.663, 8.748, 18.152], [0.435, 8.436, 13.195], [6.08, 2.277, 16.913], [7.384, 3.788, 16.172], [9.736, 3.225, 18.379], [1.904, 6.611, 23.452], [4.348, 3.098, 23.498], [0.534, 3.11, 21.979], [6.792, 6.004, 18.334], [3.458, 1.351, 17.708], [9.917, 4.858, 21.684], [9.743, 0.677, 16.597], [1.94, 8.356, 21.49], [0.546, 2.985, 19.861], [7.109, 5.958, 16.181], [2.973, 3.523, 18.665], [7.188, 8.358, 21.485], [4.045, 4.865, 19.638], [9.915, 8.36, 21.678], [8.64, 7.039, 18.147], [1.943, 4.861, 21.497], [8.446, 8.359, 23.067], [3.196, 1.351, 23.075], [6.595, 1.478, 19.276], [1.517, 6.402, 14.809], [7.19, 4.866, 21.481], [4.048, 3.029, 16.814], [4.347, 10.101, 23.5], [8.437, 1.726, 18.904], [9.593, 10.109, 23.493], [8.443, 1.358, 23.064], [7.187, 1.359, 21.478], [8.956, 2.553, 16.448], [1.16, 7.632, 17.548], [9.916, 1.362, 21.68], [4.66, 1.352, 21.679], [5.646, 10.147, 19.854], [0.033, 4.981, 17.706], [4.666, 4.855, 21.688], [3.196, 8.35, 23.076], [7.849, 4.297, 18.122], [5.846, 5.986, 14.634], [8.444, 4.858, 23.067], [0.411, 10.358, 13.326], [5.778, 10.104, 21.968], [5.64, 6.323, 19.87], [5.585, 3.105, 19.809], [1.396, 10.194, 19.599], [1.94, 1.363, 21.49], [4.664, 8.352, 21.685], [6.354, 1.664, 14.334], [7.153, 6.61, 23.446], [7.911, 10.422, 15.661], [0.534, 6.609, 21.976], [5.782, 6.605, 21.973], [3.199, 4.852, 23.08], [1.982, 1.634, 19.127], [5.531, 4.203, 15.287], [6.685, 8.099, 14.617], [9.53, 7.628, 15.507], [5.295, 9.259, 18.38], [2.329, 4.877, 14.391], [9.168, 0.561, 12.842], [6.32, 0.693, 15.868], [8.71, 4.18, 11.776], [0.023, 7.111, 14.226], [7.975, 0.517, 11.638], [7.812, 7.738, 11.604], [6.278, 7.966, 17.673], [0.447, 6.96, 19.847], [8.236, 4.117, 14.396], [6.971, 5.898, 12.896], [0.528, 0.343, 15.165], [9.462, 6.178, 13.206], [2.998, 6.451, 19.15], [9.342, 9.521, 17.547], [0.562, 1.739, 17.701], [3.062, 6.619, 16.973], [9.646, 7.365, 10.771], [-0.151, 6.604, 18.238], [0.512, 2.923, 11.07], [6.25, 0.044, 17.605], [3.811, 2.305, 14.776]]}, "run_times": ["melt and quench of 2 cells with the learned potential PET-MAD, 64 runs (167 atoms): 2,322 to 6,673 s each on 4 vCPUs (AMD EPYC, Intel Xeon).", "r²SCAN relaxation, 127 runs (167 atoms): 107 to 737 s each on 16 vCPUs (AMD EPYC, Intel Xeon).", "HSE06 single point, 4 runs (167 atoms): 471 to 529 s each on 16 vCPUs (AMD EPYC)."]}